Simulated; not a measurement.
{"formula": "Cr6RuSi", "space_group": "Pm-3", "property": "magnetic ordering temperature, exchange couplings and magnons", "method": {"name": "r²SCAN linear response, with a classical Monte Carlo", "program": "The DFT code and UppASD 6.0.2"}, "notes": ["The spins are turned slightly, with all the electrons free to relax, and the energy is mapped on E = −Σ J e·e over pairs of unit vectors, so a positive J favours parallel spins.", "The response is on a k-mesh of 256 points, with 92 empty bands and a smearing of 0.05 eV.", "The model leaves out anisotropy, which can hold a collinear order against a small gain.", "The Curie–Weiss temperature is much rougher than an ordering temperature, and can have the wrong sign where couplings compete.", "A coupling's neighbours are the number of such pairs that an atom of its first site has, on average.", "The remaining notes are on the crystal's structure and ground state.", "r²SCAN puts the magnetic metals Cr, Fe and Co too low in energy beside many of their compounds, so one that has been made can seem unstable, most of all where that element is among its competing phases.", "r²SCAN can give a metal moments that are too large, or that the real one lacks, and can choose the wrong order."], "caution": "Some of these results are doubtful; see the notes after them.", "structure": {"cell": {"a": 4.648}, "sites": [["Cr", "6f", 0.2579, 0, 0.5], ["Ru", "1a", 0, 0, 0], ["Si", "1b", 0.5, 0.5, 0.5]], "relaxed_in": "r²SCAN", "starting_structure": "a calculated one, made by putting other elements into a structure from the Materials Project or the Crystallography Open Database and relaxing it with the learned potential PET-OMat"}, "values": {"neel_temperature_K": null, "mean_field_temperature_K": null, "curie_weiss_temperature_K": -3170, "model_keeps_the_order": false, "magnon_bandwidth_meV": null, "mean_spins_with_what_they_induce_μB": {"Cr": 1.82}, "chief_couplings": [{"pair": "Cr–Cr", "distance_Å": 2.25, "neighbours": 1, "spins": "opposed", "J_meV": -238.5}, {"pair": "Cr–Cr", "distance_Å": 2.4, "neighbours": 1, "spins": "opposed", "J_meV": -106.3}, {"pair": "Cr–Cr", "distance_Å": 2.85, "neighbours": 2, "spins": "opposed", "J_meV": -45.4}, {"pair": "Cr–Cr", "distance_Å": 2.85, "neighbours": 6, "spins": "33% opposed", "J_meV": -22.4}, {"pair": "Cr–Cr", "distance_Å": 4.31, "neighbours": 4, "spins": "half opposed", "J_meV": -8.9}, {"pair": "Cr–Cr", "distance_Å": 4.31, "neighbours": 4, "spins": "half opposed", "J_meV": -5.2}, {"pair": "Cr–Cr", "distance_Å": 4.39, "neighbours": 8, "spins": "half opposed", "J_meV": {"from": -22.0, "to": -13.1}}, {"pair": "Cr–Cr", "distance_Å": 4.65, "neighbours": 2, "spins": "parallel", "J_meV": -9.8}, {"pair": "Cr–Cr", "distance_Å": 4.65, "neighbours": 2, "spins": "parallel", "J_meV": 5.3}, {"pair": "Cr–Cr", "distance_Å": 4.65, "neighbours": 2, "spins": "parallel", "J_meV": 1.5}]}, "ground_state": {"method": "r²SCAN", "program": "dft", "energy_above_hull_meV_per_atom": 209, "magnetic_order": "antiferromagnetic"}, "notes_on_the_results": {"notes": ["With all its spins parallel, the crystal lies 59 meV per spin above this order in r²SCAN, which is far less than in the model. So its spins don't follow the model, and none of these values can be relied on.", "In this calculation it is an insulator, with a gap of 0.10 eV. That is judged on a k-mesh, between whose points so narrow a gap may close.", "All of one atom's couplings add up to: Cr +417 meV. In such a sum each counts as positive where it favours this order. The model fades them out between 7 and 14 Å, and each sum is of the faded ones, though the chief couplings are given whole. Pairs that the crystal's symmetry relates have different couplings in this order, which no Heisenberg model on a rigid lattice would give. One cause may be that the order strains the cell, so that the pairs' lengths differ from those listed by up to 0.05 Å. The couplings are therefore averaged for all but the magnons, and then add up to: Cr +348 meV. In the model, parallel spins lie 583 meV per spin above this order, with the structure held.", "Cooled in UppASD, the model ends in a spiral or canted state, 30 meV per spin below this order. That gain is 14.7% of the cooled state's energy. In that state the Cr–Cr pairs at 2.85 Å that are opposed in this order have a mean cosine of 0.00, and the Cr–Cr pairs at 2.85 Å that are parallel in this order have a mean cosine of 0.00.", "In a classical Monte Carlo (UppASD) the cooled state orders at 512 K, against 1580 K in mean field. Since that state isn't the collinear order that was calculated, neither of its temperatures is given as a value. Couplings from small turns may not hold so far from the calculated order, so they suggest only that turning some spins would lower it.", "The remaining notes are on the crystal's structure and ground state.", "In its magnetic order, a distortion strains the crystal by up to 0.5% and shifts atoms by up to 0.03 Å, which is averaged out in the structure that is given."]}, "run_times": {"this_property": ["r²SCAN single point (8 atoms, 128 k-points, spin-polarised, light settings): 12 s on 4 vCPUs (AMD EPYC).", "r²SCAN single point with exchange couplings (8 atoms, 256 k-points, spin-polarised): 13 min on 4 vCPUs (AMD EPYC).", "UppASD, classical Heisenberg Monte Carlo temperature scan with the model's ground state and spin waves (6 spins and 2,088 couplings per cell, supercells of some thousands of spins): 48 s on 16 vCPUs (AMD EPYC).", "Together these used 64 vCPU-minutes."]}}